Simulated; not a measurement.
{"formula": "ZnCr2O7", "space_group": "P2_1", "property": "refractive index and optical absorption", "method": {"name": "r²SCAN by independent particles, moved to HSE06's gap, without excitons, local fields, phonons or spin–orbit coupling", "program": "dft", "known_error": "In our tests on 54 crystals with direct gaps over 1.2 eV, it missed the refractive index measured below the gap by 3% on average, while Abbe numbers were about a quarter too high, and absorption near the edge was often only half the measured."}, "notes": ["The chromate ion also absorbs light below this gap, by an excitation within the ion, so the gap is no edge of absorption. The onsets and the Abbe number are then too high, and the index too low.", "The onsets share the error of HSE06's gap. We have no test on chromates, and in our tests on 35 oxides of other early transition metals with wide gaps, HSE06 lay 1.0 eV above the measured edge of absorption on average.", "Coordinates of k are in the reciprocal axes of the conventional cell.", "The remaining notes are on the crystal's structure and ground state.", "In a chromate or an alkali metal's vanadate, the gap in r²SCAN can be too wide, as four were by 15 to 23% in our tests."], "caution": "The crystal's structure or ground state is in some doubt; see the notes after the results.", "values": {"refractive_index_at_long_wavelengths": 1.99, "electronic_permittivity": 3.96, "refractive_index_at_589_nm": 2.08, "refractive_index_at_589_nm_by_polarisation": {"at 42° from c": 2.05, "along b": 2.09, "at 27° from a": 2.1}, "birefringence_at_long_wavelengths": 0.053, "birefringence_at_589_nm": 0.046, "abbe_number": 14, "onset_of_direct_absorption_at_1_per_μm_eV": 3.92, "onset_above_band_gap_eV": 0.02, "onset_of_direct_absorption_at_10_per_μm_eV": 4.04, "direct_absorption_at_589_nm_per_μm": 0, "efficiency_of_an_ideal_solar_cell_0.5_μm_thick_by_direct_absorption_percent": 0.1}, "structure": {"cell": {"a": 6.043, "b": 7.591, "c": 7.346, "beta": 105.21}, "sites": [["Zn", "2a", 0.0125, 0, 0.1474], ["Cr", "2a", 0.0626, 0.4413, 0.3099], ["Cr", "2a", 0.4406, 0.4923, 0.7054], ["O", "2a", 0.031, 0.5571, 0.1162], ["O", "2a", 0.2549, 0.3974, 0.8019], ["O", "2a", 0.1211, 0.9985, 0.585], ["O", "2a", 0.0354, 0.2328, 0.2599], ["O", "2a", 0.3354, 0.4805, 0.46], ["O", "2a", 0.4687, 0.6909, 0.7633], ["O", "2a", 0.3096, 0.893, 0.2301]], "relaxed_in": "r²SCAN", "starting_structure": "a calculated one from the Materials Project"}, "ground_state": {"method": "r²SCAN", "program": "dft", "energy_above_hull_meV_per_atom": 52, "magnetic_order": "none"}, "notes_on_the_results": {"notes": ["Every transition is moved up by 1.19 eV, which makes the least direct gap 3.91 eV, as in HSE06. That is also its band gap, to within 0.02 eV.", "The transition across r²SCAN's least direct gap, at a point near k = (0.12, 0, 0.32), is weak: its Kane energy 2|p|²/m is 0.09 eV, as a mean over polarisations. No transition at that point up to 3.0 eV higher has a mean Kane energy of 1 eV.", "Some polarisation reaches 1 per μm at 3.91 eV, and at 4.00 eV all of them do, a spread of 0.09 eV. The first polarisation lies perpendicular to the ab plane and the last at 5° from a, 84° apart.", "Up to 11 eV, the mean ε₂, smoothed by 0.1 eV, has peaks of 6.5 at 4.5 eV, 4.2 at 5.4 eV, 5.1 at 7.2 eV and 3.0 at 9.8 eV.", "The remaining notes are on the crystal's structure and ground state.", "The crystal's relaxation moved far from the starting structure."]}, "run_times": {"this_property": ["HSE06 single point with band energies (20 atoms, 36 k-points, bands at 8 k-points): 34 s on 16 vCPUs (AMD EPYC).", "r²SCAN single point with independent-particle optics (20 atoms, 60 k-points, 169 bands, k·p interpolation between the k-points): 2.0 min on 4 vCPUs (AMD EPYC).", "r²SCAN single point with independent-particle optics (20 atoms, 60 k-points, 1 k-point for the optics, 54 empty bands): 67 s on 4 vCPUs (AMD EPYC).", "Together these used 21 vCPU-minutes."]}}